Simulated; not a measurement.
{"formula": "CuAu3", "space_group": "Pm-3m", "property": "phonon-limited electrical resistivity", "method": {"name": "Harmonic phonons and their coupling to the electrons by linear response in r²SCAN, without spin–orbit coupling, and then the Boltzmann equation, whose result our own script scales to the converged plasma energy", "program": "dft", "known_error": "In our tests it gave 0.35 to 1.6 times the measured resistivities of 37 compounds, and typically 0.85 times."}, "notes": ["The mesh of phonons stands for a supercell 12 Å wide. The electrons' smearing of 0.4 eV, with which the phonons were calculated, can hide a weak charge-density wave. For the sums over the Fermi surface, the phonons and their coupling were interpolated onto a much denser mesh.", "The wire is a square one along an edge of the cubic cell, whose walls scatter every electron diffusely. Wires in other directions may differ: in our two tests on cubic metals, they gave up to 7% more in NiAl, and about twice as much in ReO₃.", "Spin–orbit coupling is left out, which may matter with Au.", "In our tests on 20 superconductors, λ in r²SCAN was typically 1.5 times the value inferred from experiment.", "The remaining notes are on the crystal's structure and ground state.", "A real form can lie above another if it is made at high pressure or temperature. DFT can also misrank two forms, as r²SCAN puts rutile above anatase, and hcp Co above bcc."], "caution": "The crystal's structure or ground state is in some doubt; see the notes after the results.", "values": {"resistivity_300K_microohm_cm": 5.0, "resistivity_rise_300K_percent_per_K": 0.34, "resistivity_77K_microohm_cm": 1.1, "resistivity_of_8nm_wire_along_best_of_three_axes_300K_microohm_cm": 18, "current_weighted_mean_free_path_300K_nm": 23, "drude_lifetime_300K_fs": 18, "electronic_thermal_conductivity_by_wiedemann_franz_300K_W_per_m_K": 150, "plasma_energy_eV": 7.5, "root_mean_square_fermi_speed_1e6_m_per_s": 1.11, "states_of_both_spins_at_fermi_level_per_eV_per_atom": 0.28, "electron_phonon_coupling_lambda": 0.23, "transport_electron_phonon_coupling": 0.24, "phonon_energy_below_which_half_of_the_transport_coupling_lies_meV": 9.5, "phonon_energy_below_which_half_of_the_resistivity_at_77K_lies_meV": 8.9}, "measured": ["Measured: resistivity 3.7 μΩ cm (ordered L1_2, 298 K, phonon part only, residual resistivity subtracted)."], "structure": {"cell": {"a": 4.01}, "sites": [["Cu", "1a", 0, 0, 0], ["Au", "3c", 0, 0.5, 0.5]], "relaxed_in": "r²SCAN", "starting_structure": "a measured one from the Crystallography Open Database"}, "ground_state": {"method": "r²SCAN", "program": "dft", "energy_above_hull_meV_per_atom": 13, "magnetic_order": "none"}, "notes_on_the_results": {"notes": ["In μΩ cm, the resistivity is 1207 times the transport coupling, λ_tr, over the square of the plasma energy in eV, times 0.99 for how fully 300 K excites the phonons, and times 0.97 for the rest: the current favours the states that scatter least, and the bands change within kT of the Fermi level. The rise with temperature and the value at 77 K are by Ziman's formula, which at 77 K lay 10 to 80% above the full Boltzmann equation in our tests.", "The mean free path isn't scaled to the converged plasma energy, and its convergence with the mesh for the Fermi surface wasn't checked. With an eighth of the points on the mesh for the Fermi surface, the resistivity comes out 2% lower, and the wire's differs by under 1%. The full mesh's density of states is within 3% of the converged one. The phonons' own mesh wasn't refined. The phonons were calculated directly at none of the wavevectors that would double the primitive cell, so an instability there could be missed.", "The remaining notes are on the crystal's structure and ground state.", "Another structure of this formula, one from Alexandria in space group P4/mmm, lies 10 meV per atom below the crystal."]}, "run_times": {"this_property": ["r²SCAN single point (4 atoms, 128 k-points): 4 s on 4 vCPUs (AMD EPYC).", "r²SCAN relaxation, 2 runs (4 atoms, 2 steps): 7 s (9×9×9 k-mesh) and 13 s (3,456 k-points) on 4 vCPUs (AMD EPYC).", "r²SCAN DFPT electron–phonon coupling with its ground state, Boltzmann resistivity and Eliashberg equations (4 atoms, 9×9×9 k-mesh, 3×3×3 q-mesh, 24×24×24 fine k- and q-mesh): 2.9 min on 16 vCPUs (AMD EPYC).", "Together these used 48 vCPU-minutes."]}}